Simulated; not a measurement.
{"formula": "La2Zn3Ge", "space_group": "Pmm2", "property": "magnetic ground state among collinear orders", "method": {"name": "r²SCAN", "program": "dft", "known_error": "On metals with no moment on V to Ni or in an f shell in our tests, it told rightly whether a magnet has a net moment or is an antiferromagnet in 4 of 7, gave moments to 7 of 18 that have no magnetic order, and made weak magnets' moments several times too large. Its competing phases and elements may have used any of our builds. Put on one zero, their energies agreed within 0.13 meV per atom in nine of ten, but about one magnetic run in fifty ended in another state."}, "notes": ["The moments are spins alone, and a site's is that within a sphere whose radius is about 0.4 of its atom's shortest bond.", "A label such as La1 counts that element's sites, in the structure's order."], "caution": "Some of these results are doubtful; see the notes after them.", "values": {"magnetic_order": "ferromagnetic", "kind_of_order_is_decided_in_this_method": false, "net_moment_μB_per_formula_unit": 0.94, "magnetisation_T": 0.078, "site_moments_μB": {"La1": 0.13, "La2": 0.14, "Zn1": 0.04, "Zn3": 0.03}, "spin_polarisation_at_fermi_level_percent": -3, "list_of_orders": [{"order": "parallel spins", "energy_meV_per_magnetic_atom": -7.0}, {"order": "no moments", "energy_meV_per_magnetic_atom": 0}]}, "structure": {"cell": {"a": 4.28, "b": 4.307, "c": 7.63}, "sites": [["La", "1a", 0, 0, 0], ["La", "1b", 0, 0.5, 0.4764], ["Zn", "1c", 0.5, 0, 0.3257], ["Zn", "1c", 0.5, 0, 0.6558], ["Zn", "1d", 0.5, 0.5, 0.8163], ["Ge", "1d", 0.5, 0.5, 0.1491]], "relaxed_in": "r²SCAN", "starting_structure": "a calculated one from the Alexandria database"}, "ground_state": {"method": "r²SCAN", "program": "dft", "energy_above_hull_meV_per_atom": 32}, "notes_on_the_results": {"notes": ["By their coarse meshes of k-points, the list's energies can be several meV off.", "The polarisation is averaged over about 0.1 eV, and is negative since it favours the minority spin.", "Another structure of this formula, one from Alexandria in space group Fmmm, lies 7 meV per atom below the crystal.", "The magnetic order is undecided, since a rougher run with opposed spins, which are slight within the atomic spheres, ended near or below parallel spins and wasn't followed up. The values are for the lowest of the other states. DFT often gives a metal weak moments that the real one lacks, so this one's may not be real.", "No state is clearly lower than this one, of those found from eight collinear starts. The list's distances and energies, per La, are from rougher runs with fewer k-points, on the structure relaxed from parallel spins. With the two compared states relaxed and with the full k-points, the best other state lies 7.1 meV per La higher. Most of the moment lies outside the spheres of the atoms that count as magnetic, so these energies aren't couplings between those atoms' spins. One rougher run, whose opposed spins are slight within the atomic spheres, ended 2.3 meV per La above parallel spins, and isn't counted among the other states. So parallel spins may lead by less or not at all."]}}